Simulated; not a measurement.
{"formula": "C14H15BrN2O2", "space_group": "C2", "property": "electric field gradients and quadrupole couplings", "method": {"name": "r²SCAN+rVV10", "program": "dft", "known_error": "In our tests on 74 crystals, 83 quadrupole couplings of various elements lay typically 10% from the measured ones, and within 25% four times in five, though small ones can be far off."}, "notes": ["The gradients are for atoms at rest. Vzz is the tensor's principal value of largest size. A coupling is the size of eQVzz/h, for the isotope's tabulated quadrupole moment Q (Stone, IAEA, INDC(NDS)-0833, 2021). A site's number counts its element's sites in the structure's order.", "Our tests had no ²H, and no ¹⁴N in a molecule. Where water or a CH₃, NH₃ or NH₄ group turns, a measured coupling is an average, and can be far smaller.", "The remaining notes are on the crystal's structure and ground state.", "In a crystal of molecules, the gap in r²SCAN+rVV10 was typically 35 to 45% narrower than by G₀W₀ in our tests."], "caution": "Some of these results are doubtful; see the notes after them.", "structure": {"cell": {"a": 14.176, "b": 6.831, "c": 14.098, "beta": 106.59}, "sites": [["C", "4c", 0.0055, 0, 0.1288], ["C", "4c", 0.0188, 0.9974, 0.24], ["C", "4c", 0.0232, 0.2059, 0.2821], ["C", "4c", 0.0652, 0.8838, 0.7378], ["C", "4c", 0.0807, 0.4527, 0.1839], ["C", "4c", 0.1256, 0.1829, 0.4551], ["C", "4c", 0.1573, 0.5904, 0.1713], ["C", "4c", 0.1578, 0.6329, 0.0743], ["C", "4c", 0.1965, 0.2889, 0.324], ["C", "4c", 0.2092, 0.2074, 0.4137], ["C", "4c", 0.217, 0.697, 0.2502], ["C", "4c", 0.2183, 0.7799, 0.0571], ["C", "4c", 0.224, 0.3897, 0.8643], ["C", "4c", 0.225, 0.3482, 0.768], ["H", "4c", -0.0023, 0.8508, 0.1], ["H", "4c", 0.0245, 0.1932, 0.5874], ["H", "4c", 0.0451, 0.2814, 0.7544], ["H", "4c", 0.0608, 0.8833, 0.6591], ["H", "4c", 0.068, 0.0666, 0.1102], ["H", "4c", 0.0607, 0.0818, 0.9095], ["H", "4c", 0.064, 0.7321, 0.7621], ["H", "4c", 0.0884, 0.9255, 0.2778], ["H", "4c", 0.1085, 0.5534, 0.0135], ["H", "4c", 0.1359, 0.948, 0.7788], ["H", "4c", 0.1774, 0.5053, 0.8781], ["H", "4c", 0.1805, 0.4323, 0.7059], ["H", "4c", 0.2176, 0.6674, 0.3258], ["H", "4c", 0.2192, 0.813, 0.9821], ["H", "4c", 0.2576, 0.3354, 0.2979], ["O", "4c", 0.0028, 0.4576, 0.8726], ["O", "4c", 0.1351, 0.1563, 0.5441], ["N", "4c", 0.0368, 0.2094, 0.388], ["N", "4c", 0.1032, 0.3218, 0.2625], ["Br", "4c", 0.1625, 0.6646, 0.5036]], "relaxed_in": "r²SCAN+rVV10", "starting_structure": "a measured one from the Crystallography Open Database"}, "values": {"sites": {"C1": {"Vzz_1e21_V_per_m2": 0.75, "asymmetry": 0.35}, "C2": {"Vzz_1e21_V_per_m2": 0.72, "asymmetry": 0.95}, "C3": {"Vzz_1e21_V_per_m2": -3.54, "asymmetry": 0.89}, "C4": {"Vzz_1e21_V_per_m2": 0.6, "asymmetry": 0.45}, "C5": {"Vzz_1e21_V_per_m2": 3.18, "asymmetry": 0.86}, "C6": {"Vzz_1e21_V_per_m2": 3.1, "asymmetry": 0.37}, "C7": {"Vzz_1e21_V_per_m2": 1.99, "asymmetry": 0.87}, "C8": {"Vzz_1e21_V_per_m2": 3.48, "asymmetry": 0.19}, "C9": {"Vzz_1e21_V_per_m2": -3.0, "asymmetry": 0.42}, "C10": {"Vzz_1e21_V_per_m2": 3.25, "asymmetry": 0.41}, "C11": {"Vzz_1e21_V_per_m2": 3.36, "asymmetry": 0.18}, "C12": {"Vzz_1e21_V_per_m2": 2.97, "asymmetry": 0.13}, "C13": {"Vzz_1e21_V_per_m2": 3.45, "asymmetry": 0.05}, "C14": {"Vzz_1e21_V_per_m2": 2.89, "asymmetry": 0.13}, "H1": {"Vzz_1e21_V_per_m2": 2.77, "asymmetry": 0.03, "isotope": "2H", "quadrupole_coupling_size_MHz": 0.192, "highest_NQR_line_MHz": 0.145}, "H2": {"Vzz_1e21_V_per_m2": 2.79, "asymmetry": 0.23, "isotope": "2H", "quadrupole_coupling_size_MHz": 0.193, "highest_NQR_line_MHz": 0.155}, "H3": {"Vzz_1e21_V_per_m2": 2.62, "asymmetry": 0.02, "isotope": "2H", "quadrupole_coupling_size_MHz": 0.181, "highest_NQR_line_MHz": 0.137}, "H4": {"Vzz_1e21_V_per_m2": 2.76, "asymmetry": 0.03, "isotope": "2H", "quadrupole_coupling_size_MHz": 0.191, "highest_NQR_line_MHz": 0.144}, "H5": {"Vzz_1e21_V_per_m2": 2.83, "asymmetry": 0.03, "isotope": "2H", "quadrupole_coupling_size_MHz": 0.195, "highest_NQR_line_MHz": 0.148}, "H6": {"Vzz_1e21_V_per_m2": 2.78, "asymmetry": 0.04, "isotope": "2H", "quadrupole_coupling_size_MHz": 0.192, "highest_NQR_line_MHz": 0.146}, "H7": {"Vzz_1e21_V_per_m2": 2.79, "asymmetry": 0.03, "isotope": "2H", "quadrupole_coupling_size_MHz": 0.193, "highest_NQR_line_MHz": 0.146}, "H8": {"Vzz_1e21_V_per_m2": 2.68, "asymmetry": 0.02, "isotope": "2H", "quadrupole_coupling_size_MHz": 0.185, "highest_NQR_line_MHz": 0.14}, "H9": {"Vzz_1e21_V_per_m2": 2.71, "asymmetry": 0.06, "isotope": "2H", "quadrupole_coupling_size_MHz": 0.188, "highest_NQR_line_MHz": 0.144}, "H10": {"Vzz_1e21_V_per_m2": 2.74, "asymmetry": 0.04, "isotope": "2H", "quadrupole_coupling_size_MHz": 0.189, "highest_NQR_line_MHz": 0.144}, "H11": {"Vzz_1e21_V_per_m2": 2.88, "asymmetry": 0.07, "isotope": "2H", "quadrupole_coupling_size_MHz": 0.199, "highest_NQR_line_MHz": 0.153}, "H12": {"Vzz_1e21_V_per_m2": 2.85, "asymmetry": 0.05, "isotope": "2H", "quadrupole_coupling_size_MHz": 0.197, "highest_NQR_line_MHz": 0.15}, "H13": {"Vzz_1e21_V_per_m2": 2.77, "asymmetry": 0.06, "isotope": "2H", "quadrupole_coupling_size_MHz": 0.192, "highest_NQR_line_MHz": 0.147}, "H14": {"Vzz_1e21_V_per_m2": 2.88, "asymmetry": 0.06, "isotope": "2H", "quadrupole_coupling_size_MHz": 0.199, "highest_NQR_line_MHz": 0.152}, "H15": {"Vzz_1e21_V_per_m2": 2.81, "asymmetry": 0.09, "isotope": "2H", "quadrupole_coupling_size_MHz": 0.194, "highest_NQR_line_MHz": 0.15}, "O1": {"Vzz_1e21_V_per_m2": -15.6, "asymmetry": 0.07, "isotope": "17O", "quadrupole_coupling_size_MHz": 9.68, "highest_NQR_line_MHz": 2.9}, "O2": {"Vzz_1e21_V_per_m2": -13.4, "asymmetry": 0.5, "isotope": "17O", "quadrupole_coupling_size_MHz": 8.28, "highest_NQR_line_MHz": 2.38}, "N1": {"Vzz_1e21_V_per_m2": -8.06, "asymmetry": 0.35, "isotope": "14N", "quadrupole_coupling_size_MHz": 3.98, "highest_NQR_line_MHz": 3.34}, "N2": {"Vzz_1e21_V_per_m2": -7.51, "asymmetry": 0.05, "isotope": "14N", "quadrupole_coupling_size_MHz": 3.71, "highest_NQR_line_MHz": 2.83}, "Br": {"Vzz_1e21_V_per_m2": 79.2, "asymmetry": 0.07, "Vzz_axis": "towards a neighbouring C", "isotope": "79Br", "quadrupole_coupling_size_MHz": 591, "highest_NQR_line_MHz": 296}}}, "ground_state": {"method": "r²SCAN+rVV10", "program": "dft", "energy_above_hull_meV_per_atom": 216, "magnetic_order": "none"}, "notes_on_the_results": {"notes": ["Among the atoms of Br, Vzz lies along 2 different directions.", "By Löwdin's projections, Br's p orbital along the axis of Vzz holds 1.18 electrons, and the two across it 1.94 each on average. These counts move charge from anions to cations, so they compare only between sites with like neighbours, and to about 0.03 electron. In our tests such counts followed large changes of a gradient, but not always those of about 10%.", "Where the asymmetry is near 1, Vzz's sign and axis say little.", "The remaining notes are on the crystal's structure and ground state.", "Its volume ends 8% smaller than in the measured structure from which it began. The calculation leaves out thermal and zero-point expansion."]}, "run_times": {"this_property": ["r²SCAN+rVV10 single point with electric field gradients (68 atoms, 72 k-points): 52 s on 16 vCPUs (Intel Xeon).", "r²SCAN+rVV10 single point (68 atoms, 72 k-points): 63 s on 16 vCPUs (Intel Xeon).", "Together these used 31 vCPU-minutes."]}}